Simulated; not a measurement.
{"formula": "CoC6N6H3", "space_group": "P-31m", "property": "effective masses", "method": {"name": "r²SCAN without spin–orbit coupling or phonons, as the bare bands' conductivity masses, averaged over each edge's carriers at 300 K", "program": "The DFT code and BoltzTraP2 26.3.1"}, "notes": ["A carrier's mass is the harmonic mean over directions.", "The distance to the next band is the least at one k-point, among the states within 0.1 eV of the edge.", "The remaining notes are on the crystal's structure and ground state.", "The gap in r²SCAN is typically 20 to 30% too narrow, by our tests."], "caution": "Some of these results are doubtful; see the notes after them.", "structure": {"cell": {"a": 6.403, "c": 5.601}, "sites": [["Co", "1a", 0, 0, 0], ["C", "6k", 0.2369, 0, 0.1952], ["N", "6k", 0.3783, 0, 0.3228], ["H", "3g", 0.5, 0, 0.5]], "relaxed_in": "r²SCAN", "starting_structure": "a calculated one from the Materials Project"}, "values": {"electron_mass_mₑ": 3.9, "electron_masses_by_direction_mₑ": {"in the ab plane": 5.0, "along c": 2.7}, "electron_density_of_states_mass_mₑ": 13, "effective_density_of_conduction_states_at_300_K_per_cm3": 1.1e+21, "conduction_bottom_at": "L", "distance_to_the_next_conduction_band_eV": 0.0, "hole_mass_mₑ": 5.6, "hole_masses_by_direction_mₑ": {"in the ab plane": 10, "along c": 2.9}, "hole_density_of_states_mass_mₑ": 13, "effective_density_of_valence_states_at_300_K_per_cm3": 1.2e+21, "valence_top_at": "L", "distance_to_the_next_valence_band_eV": 0.0}, "ground_state": {"method": "r²SCAN", "program": "dft", "energy_above_hull_meV_per_atom": 391, "magnetic_order": "none"}, "notes_on_the_results": {"on_the_method": {"known_error": "We have no test on bands as narrow as its electrons' and holes', whose masses depend strongly on the functional, and whose real carriers often hop as small polarons."}}, "run_times": {"this_property": ["r²SCAN single point with band energies, 2 runs (16 atoms, 4×4×4 k-mesh): 4 s (bands at 1 k-point) and 9 s (bands at 44 k-points) on 4 vCPUs (AMD EPYC).", "r²SCAN single point with band energies, 4 runs (16 atoms, 4×4×4 k-mesh): from 7 s (bands at 265 k-points) to 11 s (bands at 320 k-points) on 16 vCPUs, summing to 36 s.", "BoltzTraP2, band interpolation and Boltzmann transport (16 atoms, 5 bands, 517 irreducible k-points): 5 s on 4 vCPUs (AMD EPYC).", "Together these used 11 vCPU-minutes."]}}